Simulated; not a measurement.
{"formula": "BaCoTeO6", "space_group": "C2", "property": "electronic permittivity and Born charges", "method": {"name": "HSE06 perturbation theory, with the ions held, on the structure from r²SCAN+U (U = 2.3 eV on Co), in its magnetic order", "program": "dft", "known_error": "In our tests of HSE06 on 15 magnetic insulators, beside four in which it gave no value or didn't finish, the electronic permittivity was typically 6% from the measured one, and no crystal's mean error was much over 10%, except in two compounds of Eu, whose values were 20 and 51% too high."}, "notes": ["The indices and the reflectance, at normal incidence, hold well below the gap and above the vibrations, and the polarisability is by Clausius and Mossotti's relation. A single permittivity is a mean over directions, and the single index and the reflectance follow from the mean electronic permittivity. The principal indices are listed lowest first, and the birefringence is their spread.", "Tensors have x along a and y in the plane of a and b, and a Born tensor is that of the atom at its site's listed position, with a row for each direction of the field. An element's sites are numbered in the structure's order.", "The structure's stability wasn't tested in HSE06.", "The values leave out spin–orbit coupling.", "The remaining notes are on the crystal's structure and ground state.", "The crystal's structure is within 0.1 Å of space group P312.", "In our tests on oxides, the gap in r²SCAN with a U missed measured ones by 0.5 eV on average, and was about as often too wide as too narrow.", "r²SCAN+U can choose the wrong magnetic order, or give one to a crystal that really has none.", "With a U, an order of the d orbitals can distort a crystal far more than it really does."], "caution": "The crystal's structure or ground state is in some doubt; see the notes after the results.", "structure": {"cell": {"a": 5.086, "b": 8.734, "c": 5.837, "beta": 90.56}, "sites": [["Ba", "2a", 0, 0, 0], ["Co", "2b", 0, 0.6698, 0.5], ["Te", "2b", 0, 0.3325, 0.5], ["O", "4c", 0.1124, 0.5029, 0.6855], ["O", "4c", 0.1875, 0.8032, 0.685], ["O", "4c", 0.1967, 0.1903, 0.6862]], "relaxed_in": "r²SCAN+U (U = 2.3 eV on Co)", "starting_structure": "a calculated one from the Alexandria database"}, "values": {"electronic_permittivity": 4.13, "refractive_index": 2.03, "principal_refractive_indices": [1.793, 2.14, 2.144], "birefringence": 0.351, "reflectance_below_the_gap": 0.116, "electronic_polarisability_Å3_per_formula_unit": 15.8, "electronic_permittivity_tensor": [[4.59, 0, 0.07], [0, 4.58, 0], [0.07, 0, 3.22]], "born_charges_e": [{"site": "Ba", "mean": 2.99, "tensor": [[2.51, 0, 0.1], [0, 2.52, 0], [0, 0, 3.94]]}, {"site": "Co", "mean": 3.0, "tensor": [[3.97, 0, 0.34], [0, 3.44, 0], [0.16, 0, 1.6]]}, {"site": "Te", "mean": 4.93, "tensor": [[6.43, 0, -0.3], [0, 6.27, 0], [0.14, 0, 2.08]]}, {"site": "O1", "mean": -1.79, "tensor": [[-1.52, 0.58, -0.48], [0.12, -2.62, 0.35], [-0.49, 0.18, -1.25]]}, {"site": "O2", "mean": -1.87, "tensor": [[-2.25, -0.56, -0.16], [-1.03, -2.09, -0.67], [-0.02, -0.57, -1.28]]}, {"site": "O3", "mean": -1.8, "tensor": [[-2.69, 0.54, 0.57], [0.12, -1.41, 0.2], [0.36, 0.32, -1.28]]}]}, "ground_state": {"method": "r²SCAN+U", "program": "dft", "energy_above_hull_meV_per_atom": 3, "magnetic_order": "antiferromagnetic"}, "notes_on_the_results": {"notes": ["The remaining notes are on the crystal's structure and ground state.", "The crystal's relaxation began in space group P312 with 9 atoms in the primitive cell, and didn't keep that symmetry."]}, "run_times": {"this_property": ["HSE06 single point (18 atoms, 24 k-points, spin-polarised): 5.2 min on 16 vCPUs (Intel Xeon).", "HSE06 DFPT permittivity and Born charges with their ground state (18 atoms, 24 k-points, further k-points of its own for the field's response, spin-polarised): 6.0 min on 32 vCPUs (Intel Xeon).", "Together these used 4.6 vCPU-hours."]}}